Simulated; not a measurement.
{"formula": "Sc2Ru3Si", "space_group": "P6_3/mmc", "property": "magnetic ground state among collinear orders", "method": {"name": "r²SCAN", "program": "dft", "known_error": "On metals with no moment on V to Ni or in an f shell in our tests, it told rightly whether a magnet has a net moment or is an antiferromagnet in 4 of 7, gave moments to 7 of 18 that have no magnetic order, and made weak magnets' moments several times too large. Its competing phases and elements may have used any of our builds. Put on one zero, their energies agreed within 0.13 meV per atom in nine of ten, but about one magnetic run in fifty ended in another state."}, "notes": ["The moments are spins alone, and a site's is that within a sphere whose radius is about 0.4 of its atom's shortest bond.", "r²SCAN can give a metal moments that are too large, or that the real one lacks, and can choose the wrong order."], "caution": "Some of these results are doubtful; see the notes after them.", "structure": {"cell": {"a": 5.287, "c": 7.846}, "sites": [["Sc", "4f", "1/3", "2/3", 0.0641], ["Ru", "6h", 0.8291, 0.6582, 0.25], ["Si", "2a", 0, 0, 0]], "relaxed_in": "r²SCAN", "starting_structure": "a calculated one from the Alexandria database"}, "values": {"magnetic_order": "ferromagnetic", "kind_of_order_is_decided_in_this_method": false, "net_moment_μB_per_formula_unit": 1.82, "magnetisation_T": 0.22, "site_moments_μB": {"Sc": -0.1, "Ru": 0.69}, "spin_polarisation_at_fermi_level_percent": -5, "list_of_orders": [{"order": "parallel spins", "energy_meV_per_magnetic_atom": 0}, {"order": "spins opposed in none of the Ru–Ru pairs at 2.71 Å, half at 4.22 Å and none at 4.58 Å", "energy_meV_per_magnetic_atom": 2.1}, {"order": "spins opposed in none of the Ru–Ru pairs at 2.71 Å, all at 4.22 Å and none at 4.58 Å", "energy_meV_per_magnetic_atom": 8.7}, {"order": "spins opposed in 2/3 of the Ru–Ru pairs at 2.71 Å, 2/3 at 4.22 Å and 2/3 at 4.58 Å (0.2 to 0.4 μB on Ru)", "energy_meV_per_magnetic_atom": 32}]}, "ground_state": {"method": "r²SCAN", "program": "dft", "energy_above_hull_meV_per_atom": 69}, "notes_on_the_results": {"notes": ["By their coarse meshes of k-points, the list's energies can be several meV off.", "The polarisation is averaged over about 0.1 eV, and is negative since it favours the minority spin.", "The magnetic order is undecided, since the lowest states are too close to rank with confidence. One of them has opposed spins and no net moment, and the values are for another.", "This is the lowest state found from 15 collinear starts. The list's distances and energies, per Ru, are from rougher runs with fewer k-points, on the structure relaxed from parallel spins. With the two compared states relaxed and with the full k-points, the best other state lies 2.2 meV per Ru higher. The list leaves out further states, from +35 up.", "The ground state leaves out spin–orbit coupling, which is strong on Ru, and can change or remove the moments, and with them the order and any gap."]}}